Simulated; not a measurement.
{"material": "amorphous Si₇₄Al₁₅Ti₁₁ oxide", "family": "silicate glasses and oxynitrides", "design": {"base": "Si", "second": "Al", "second_percent": 15, "third": "Ti", "third_percent": 11, "fourth": null, "fourth_percent": 0, "nitrogen": 0}, "nominal_atomic_percent": {"Al": 5.13, "O": 65.81, "Si": 25.3, "Ti": 3.76}, "method": "One cell of this glass, which learned potentials quenched from the melt and DFT then relaxed. One cell's values scatter about the glass's. Springs kept the hot anions from pairing. So fast a quench leaves more disorder than a real glass has, and the composition may really crystallise or unmix. VASP then calculated the cells in r²SCAN+rVV10 at one k-point, without spin. A cell counts as relaxed if no force is over 0.15 eV/Å. A learned potential proposes how the ions follow a strain or a field, and directions in which it slides are pinned. That can leave one cell's modulus a fifth too high. The moduli are Voigt's averages, an upper bound. Neighbours are counted within 1.32 times the cation's usual distance to its three nearest anions, and their means are over the cations. The mean bond length averages each kind of bond's median. The formation energy is from the elements' crystals and molecules, whose runs had their own cutoff and k-meshes, with no correction. The electrons' responses are plain r²SCAN's. The spectrum is of independent electrons on a finer mesh, with the empty bands raised by HSE06's shift. Tauc's line is fitted where α is 30,000 to 100,000 per cm, and no gap is given where it ends well below the cells' lowest transitions. The index is at 633 nm, from ε∞ in a finite field, with that spectrum's dispersion.", "check_against_measurements": {"summary": "Against measurements on dense films and bulk glasses of oxides and oxynitrides, this method's mean error, and its root-mean-square error in a change, were: density 1% low and 5% (45 cases); Young's modulus 18% low and 21% (29 cases); index 1% high and 3% (34 cases); dielectric constant κ 3% low and 37% (76 cases); Tauc gap 13% low and 23% (31 cases, and 1 with no value). Over amorphous materials of all sorts, they were 1% high and 2% for 50 bond lengths, and 1% high and 13% for 53 coordination numbers. No formation energy or thermal conductivity was compared.", "properties": {"density": {"bar": "met", "least_change_taken_as_resolved": "12%"}, "Young's modulus": {"bar": "missed, with an error in a change of 21% (23% among films), against a bar of 11% and 64% for predicting no change", "least_change_taken_as_resolved": "26%"}, "refractive index": {"bar": "missed, with an error in a change of 4.1% among films, against a bar of 3.5% and 19% for predicting no change", "least_change_taken_as_resolved": "7%"}, "dielectric constant κ": {"bar": "missed, with an error in a change of 37% (45% among films), against a bar of 15% and 90% for predicting no change", "least_change_taken_as_resolved": "45%"}, "Tauc gap": {"bar": "missed, with an error in a change of 23%, against a bar of 9% and 39% for predicting no change", "least_change_taken_as_resolved": "26%"}, "mean bond length": {"bar": "missed, with an error in a change of 2.7% among films, against a bar of 2% and 22% for predicting no change", "least_change_taken_as_resolved": "4%"}, "mean coordination number": {"bar": "missed, with an error in a change of 13% (15% among films), against a bar of 10% and 69% for predicting no change", "least_change_taken_as_resolved": "17%"}}}, "atoms_in_the_cell": {"Al": 4, "O": 66, "Si": 26, "Ti": 4}, "density_g_per_cm3": 2.363, "mean_coordination": 4.059, "mean_bond_length_angstrom": 1.663, "formation_energy_ev_per_atom": -3.015, "static_dielectric_constant": 4.91, "refractive_index": 1.552, "tauc_gap_ev": 4.787, "electronic_dielectric_constant": 2.367, "hse06_gap_between_levels_at_gamma_ev": 4.52, "failures": ["It gave no elastic constants. They came out unstable, which this method's noise can cause."], "structure_from_the_learned_potential": {"cubic_cell_side_angstrom": 11.353, "positions_angstrom": {"Al": [[4.104, 3.449, 3.226], [3.932, 0.062, 10.838], [6.204, 9.225, 10.788], [2.811, 7.442, 7.649]], "O": [[9.668, 6.034, 3.442], [3.688, 6.66, 3.391], [7.15, 6.767, 2.949], [0.484, 1.854, 4.726], [7.66, 5.706, 0.683], [3.181, 0.146, 9.321], [4.377, 1.881, 6.814], [3.927, 7.063, 0.63], [10.925, 5.8, 1.089], [1.345, 6.549, 7.861], [2.4, 3.132, 3.305], [0.759, 10.934, 8.445], [2.361, 3.281, 5.955], [3.802, 6.766, 9.029], [9.468, 0.242, 8.775], [8.405, 7.774, 9.237], [4.477, 9.671, 10.993], [10.531, 0.292, 6.435], [4.696, 3.699, 4.83], [2.078, 9.535, 2.443], [8.727, 3.589, 2.233], [8.158, 7.062, 5.334], [9.641, 0.577, 3.975], [2.678, 8.979, 8.58], [8.979, 9.504, 4.813], [6.542, 9.08, 4.561], [0.138, 7.807, 2.565], [2.78, 0.098, 0.76], [9.611, 0.58, 0.104], [6.811, 3.418, 0.514], [10.504, 2.325, 9.647], [6.686, 8.217, 0.728], [5.92, 8.468, 9.267], [1.731, 8.063, 4.584], [4.349, 4.432, 7.408], [7.644, 4.641, 4.491], [6.496, 6.241, 8.176], [4.446, 4.646, 1.854], [11.327, 9.99, 3.958], [2.072, 5.52, 1.659], [3.018, 1.055, 4.727], [9.315, 4.023, 11.035], [7.353, 8.699, 7.033], [3.624, 7.304, 6.119], [9.363, 10.173, 2.101], [9.742, 9.455, 10.767], [4.938, 2.217, 2.22], [4.049, 9.11, 4.172], [4.816, 4.343, 10.311], [10.14, 9.339, 8.002], [10.932, 7.467, 9.621], [5.13, 11.034, 5.627], [2.813, 10.939, 6.826], [0.641, 3.822, 11.32], [5.193, 1.407, 10.967], [6.922, 10.752, 10.581], [7.809, 1.768, 10.158], [0.266, 10.601, 0.913], [11.019, 4.878, 9.144], [2.007, 8.989, 11.243], [9.434, 2.634, 5.338], [7.058, 0.912, 1.35], [1.512, 6.142, 10.532], [6.964, 1.831, 3.823], [9.137, 7.643, 1.476], [5.513, 11.044, 3.059]], "Si": [[0.997, 5.321, 0.502], [0.532, 6.259, 9.188], [1.813, 10.212, 1.003], [10.401, 1.338, 5.206], [2.345, 10.587, 8.328], [8.225, 4.209, 0.822], [0.983, 8.87, 3.418], [3.838, 0.553, 6.043], [7.595, 7.146, 1.424], [9.352, 1.245, 10.005], [7.777, 8.625, 5.472], [3.976, 3.371, 6.239], [3.572, 6.083, 1.879], [7.042, 7.786, 8.356], [10.32, 6.814, 2.175], [3.327, 7.734, 4.601], [6.808, 0.886, 11.098], [10.724, 3.773, 10.287], [6.112, 1.127, 2.642], [10.048, 10.474, 0.639], [5.309, 10.069, 4.345], [1.999, 2.35, 4.644], [9.8, 8.561, 9.404], [9.773, 10.348, 3.671], [8.148, 6.11, 4.052], [10.602, 10.896, 7.867]], "Ti": [[3.419, 8.171, 10.568], [8.289, 3.056, 3.96], [5.099, 3.33, 0.399], [4.972, 5.406, 8.756]]}}, "structure_relaxed_by_dft": {"cubic_cell_side_angstrom": 11.36, "positions_angstrom": {"Al": [[4.107, 3.458, 3.215], [3.936, 0.062, 10.855], [6.208, 9.233, 10.788], [2.83, 7.44, 7.658]], "O": [[9.64, 6.018, 3.439], [3.69, 6.662, 3.39], [7.128, 6.76, 2.942], [0.485, 1.842, 4.711], [7.67, 5.708, 0.682], [3.17, 0.145, 9.344], [4.375, 1.891, 6.808], [3.936, 7.07, 0.622], [10.927, 5.815, 1.093], [1.357, 6.561, 7.872], [2.407, 3.124, 3.286], [0.762, 10.916, 8.445], [2.36, 3.279, 5.939], [3.812, 6.766, 9.042], [9.481, 0.24, 8.789], [8.392, 7.793, 9.256], [4.483, 9.681, 11.002], [10.539, 0.304, 6.446], [4.696, 3.713, 4.821], [2.079, 9.504, 2.433], [8.711, 3.591, 2.245], [8.14, 7.065, 5.331], [9.644, 0.566, 3.991], [2.701, 8.982, 8.584], [9.008, 9.488, 4.816], [6.567, 9.113, 4.555], [0.118, 7.799, 2.612], [2.788, 0.092, 0.774], [9.622, 0.585, 0.11], [6.807, 3.421, 0.502], [10.52, 2.323, 9.657], [6.676, 8.208, 0.709], [5.907, 8.495, 9.259], [1.751, 8.076, 4.602], [4.327, 4.451, 7.404], [7.613, 4.636, 4.507], [6.497, 6.245, 8.19], [4.451, 4.653, 1.846], [11.353, 10.006, 3.964], [2.078, 5.527, 1.656], [3.02, 1.05, 4.723], [9.321, 4.013, 11.05], [7.352, 8.701, 7.035], [3.648, 7.306, 6.127], [9.381, 10.177, 2.107], [9.754, 9.463, 10.775], [4.947, 2.228, 2.219], [4.069, 9.109, 4.167], [4.806, 4.345, 10.316], [10.131, 9.345, 8.007], [10.932, 7.472, 9.625], [5.137, 11.048, 5.619], [2.828, 10.948, 6.835], [0.638, 3.827, 11.338], [5.2, 1.398, 10.978], [6.939, 10.755, 10.599], [7.817, 1.77, 10.161], [0.274, 10.603, 0.914], [11.02, 4.886, 9.158], [2.018, 9.0, 11.233], [9.449, 2.649, 5.333], [7.07, 0.926, 1.349], [1.508, 6.15, 10.542], [6.966, 1.829, 3.833], [9.129, 7.652, 1.494], [5.516, 11.054, 3.045]], "Si": [[0.992, 5.331, 0.508], [0.532, 6.266, 9.195], [1.818, 10.208, 1.005], [10.407, 1.344, 5.209], [2.353, 10.589, 8.336], [8.226, 4.207, 0.824], [0.988, 8.866, 3.433], [3.844, 0.556, 6.041], [7.589, 7.148, 1.422], [9.361, 1.249, 10.015], [7.786, 8.632, 5.474], [3.975, 3.38, 6.23], [3.578, 6.091, 1.874], [7.035, 7.795, 8.362], [10.312, 6.813, 2.189], [3.346, 7.736, 4.606], [6.817, 0.889, 11.102], [10.73, 3.774, 10.298], [6.119, 1.136, 2.639], [10.06, 10.482, 0.643], [5.319, 10.083, 4.336], [1.998, 2.345, 4.627], [9.798, 8.566, 9.415], [9.792, 10.346, 3.679], [8.121, 6.103, 4.055], [10.607, 10.897, 7.872]], "Ti": [[3.435, 8.18, 10.568], [8.281, 3.065, 3.972], [5.096, 3.337, 0.392], [4.975, 5.404, 8.759]]}}, "run_times": ["melt and quench on the learned potential PET-MAD-S 1.6 (with VASP's single points, to correct its pressure), 6 runs (97 to 102 atoms): 5,922 to 8,909 s each on 4 vCPUs (AMD EPYC).", "r²SCAN+rVV10 relaxation in VASP, 6 runs (97 to 102 atoms): 276 to 1,656 s each on 16 vCPUs (AMD EPYC, Intel Xeon).", "r²SCAN response to a field in VASP, 4 runs (97 to 102 atoms): 1,218 to 3,539 s each on 16 vCPUs (AMD EPYC, Intel Xeon).", "r²SCAN response to a field in VASP (again, by damped steps, as the Born charges had missed their sum rule) (102 atoms): 2,314 s on 16 vCPUs (AMD EPYC).", "r²SCAN+rVV10 force constants in VASP, 4 runs (97 to 102 atoms): 697 to 1,202 s each on 16 vCPUs (AMD EPYC).", "r²SCAN+rVV10 elastic constants in VASP, 5 runs (97 to 102 atoms): 866 to 1,738 s each on 16 vCPUs (AMD EPYC, Intel Xeon).", "HSE06 levels in VASP, 4 runs (97 to 102 atoms): 119 to 188 s each on 16 vCPUs (AMD EPYC).", "r²SCAN optical spectrum in VASP, 4 runs (97 to 102 atoms): 369 to 1,292 s each on 16 vCPUs (AMD EPYC, Intel Xeon).", "r²SCAN+rVV10 elastic constants in VASP, with no result: 972 s on 16 vCPUs (AMD EPYC)."]}